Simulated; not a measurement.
{"formula": "SrSeF", "space_group": "Immm", "property": "Bader charges", "method": {"name": "r²SCAN, with Bader's analysis of the density", "program": "our DFT code", "known_error": "In our tests on over 100 crystals, our DFT code's and VASP's mean charges of an element differed by 0.01 e in the median, and by about 0.3 e at most, in perchlorates, where our DFT code's match a calculation with all the electrons."}, "notes": ["A Bader charge is not an oxidation state: in a salt it's usually smaller, and in an alloy it also counts how the atoms share the space.", "Our own script averages the atoms' charges, and gives any maximum of the density on a bond between two like atoms of a non-metal or metalloid to those atoms.", "Electrons between the atoms, as in an electride, count as an atom's unless the density has a maximum there."], "caution": "The crystal's structure or ground state is in some doubt; see the notes after the results.", "values": {"mean_charges_e": {"Sr": 1.62, "Se": -0.75, "F": -0.87}, "mean_basin_volumes_Å3": {"Sr": 18.1, "Se": 31.8, "F": 16.6}}, "structure": {"cell": {"a": 4.136, "b": 5.139, "c": 12.513}, "sites": [["Sr", "4i", 0, 0, 0.3383], ["Se", "4g", 0, 0.2296, 0], ["F", "4j", 0.5, 0, 0.2319]], "relaxed_in": "r²SCAN", "starting_structure": "a calculated one from the Alexandria database"}, "ground_state": {"method": "r²SCAN", "program": "our DFT code", "energy_above_hull_meV_per_atom": 111, "magnetic_order": "none"}, "notes_on_the_results": {"notes": ["The remaining notes are on the crystal's structure and ground state.", "The ground state's bands, in r²SCAN, touch or overlap only slightly, and that functional can close a real gap."]}, "run_times": {"this_property": ["Our DFT code, r²SCAN single point with Bader charges (6 atoms, 648 k-points): 17 s on 4 vCPUs (AMD EPYC)."]}}